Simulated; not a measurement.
{"formula": "La2Zn3Sn", "space_group": "Fmmm", "property": "relaxed structure and formation energy", "method": {"name": "r²SCAN", "program": "dft", "known_error": "On alloys and other crystals with few anions or none in our tests, it missed measured formation enthalpies by 0.05 eV per atom and volumes by 1.5% on average. Its competing phases and elements may have used any of our builds. Put on one zero, their energies agreed within 0.13 meV per atom in nine of ten, but about one magnetic run in fifty ended in another state."}, "notes": ["A learned potential took the relaxation's first steps, and DFT finished it. No distortion of lower symmetry was looked for, except any that an order of spins or orbitals brings, so the crystal may be unstable against one.", "The values with spin–orbit coupling rest on a further run, with no atom moved and the spins started along c. All the others leave it out.", "The hull is built from a list of measured and predicted phases of these elements, in the same method. Most of those were relaxed by a learned potential and then loosely by DFT, which in a few left the potential's cell as it was.", "The states at the Fermi level are averaged over about 0.1 eV.", "A label such as La1 counts that element's sites, in the structure's order.", "The formation energy is relative to double hcp La, hcp Zn and grey Sn.", "Our list of phases has no other structure of this formula, so none was compared.", "r²SCAN puts grey tin, the reference for Sn, about 0.1 eV per atom too far below white tin, the metal (against the real difference in Mehl et al., arXiv:2010.07168). So a metal's formation energy can be about 0.1 eV too high for each Sn atom, as our fit to measured intermetallics also finds, with a wide scatter. That changes its energy above the hull only where elemental Sn is a competing phase."], "caution": "Some of these results are doubtful; see the notes after them.", "values": {"formation_energy_eV_per_atom": -0.557, "energy_above_hull_meV_per_atom": 30, "cohesive_energy_eV_per_atom": 3.15, "band_gap_eV": 0.0, "states_at_fermi_level_per_eV_per_atom": 0.55, "unenhanced_sommerfeld_coefficient_mJ_per_K2_per_mol_of_atoms": 1.29, "density_g_per_cm3": 6.65, "volume_Å3_per_atom": 24.67, "magnetic_order": "ferromagnetic", "kind_of_order_is_decided_in_this_method": true, "net_moment_μB_per_formula_unit": 0.81, "formation_energy_with_spin_orbit_eV_per_atom": -0.559, "band_gap_with_spin_orbit_eV": 0.0, "states_at_fermi_level_with_spin_orbit_per_eV_per_atom": 0.57, "dimensions_of_bonding": 3, "is_polar": false, "nearest_neighbours_Å": {"Zn–Zn": 2.54, "Zn–Sn": 2.72, "La–Zn": 3.23, "La–Sn": 3.35}, "neighbours": {"La1": "4 Sn at 3.35 Å and 8 Zn (4 at 3.37 and 4 at 3.38 Å)", "La2": "10 Zn (2 at 3.23, 4 at 3.24 and 4 at 3.39 Å), 2 Sn at 3.36 Å and 1 La at 3.92 Å", "Zn1": "2 Zn at 2.60 Å, 1 Sn at 2.74 Å and 6 La (2 at 3.23 and 4 at 3.37 Å)", "Zn2": "2 Zn at 2.54 and 2.60 Å, 1 Sn at 2.72 Å and 6 La (2 at 3.24, 2 at 3.38 and 2 at 3.39 Å)", "Sn": "3 Zn (2 at 2.72 and 1 at 2.74 Å) and 6 La (4 at 3.35 and 2 at 3.36 Å)"}, "lowest_mixture_of_other_formulas": [{"formula": "LaZn4", "space_group": "Cmcm", "share_of_atoms": 0.595, "formation_energy_eV_per_atom": -0.372, "structure_is_from": "the Materials Project"}, {"formula": "La4Sn3", "space_group": "I-43d", "share_of_atoms": 0.333, "formation_energy_eV_per_atom": -0.931, "structure_is_by_analogy": true}, {"formula": "LaZnSn", "space_group": "P6_3/mmc", "share_of_atoms": 0.071, "formation_energy_eV_per_atom": -0.77, "structure_is_from": "the Materials Project"}], "energy_above_that_mixture_meV_per_atom": 30}, "structure": {"cell": {"a": 8.091, "b": 9.212, "c": 15.891}, "sites": [["La", "8f", 0.25, 0.25, 0.25], ["La", "8g", 0.2422, 0, 0], ["Zn", "8i", 0, 0, 0.1619], ["Zn", "16m", 0, 0.2442, 0.08], ["Sn", "8i", 0, 0, 0.3344]], "relaxed_in": "r²SCAN", "before_relaxation": {"source": "a calculated one from the Alexandria database", "space_group": "Fmmm", "cell": {"a": 7.929, "b": 9.312, "c": 16.095}, "sites": [["La", "8f", 0.25, 0.25, 0.25], ["La", "8g", 0.2412, 0, 0], ["Zn", "8i", 0, 0, 0.1622], ["Zn", "16m", 0, 0.2451, 0.08], ["Sn", "8i", 0, 0, 0.3347]]}}, "notes_on_the_results": {"notes": ["The relaxed crystal is itself among the listed phases, one from Alexandria.", "DFT often gives a metal weak moments that the real one lacks, so this one's may not be real."]}, "run_times": {"relaxation_and_ground_state": ["The learned potential PET-MAD, first guess at the structure, which DFT may not use (12 atoms): 17 s on 4 vCPUs (AMD EPYC).", "r²SCAN single point, 6 runs (12 atoms): from 14 s (128 k-points, light settings) to 50 s (128 k-points, spin-polarised, light settings) on 4 vCPUs (AMD EPYC), summing to 2.8 min.", "r²SCAN single point, 6 runs (spin-polarised): from 13 s (12 atoms, 144 k-points, light settings) to 52 s (12 atoms, 128 k-points, light settings) on 16 vCPUs (AMD EPYC), summing to 2.5 min.", "r²SCAN relaxation (12 atoms, 128 k-points, spin-polarised, 5 steps): 26 s on 16 vCPUs (AMD EPYC).", "r²SCAN single point with band energies (12 atoms, 288 k-points, bands at 137 k-points, spin-polarised): 43 s on 16 vCPUs (AMD EPYC).", "r²SCAN single point with density of states (12 atoms, 75 k-points, 600-point k-mesh for the density of states, spin-polarised): 18 s on 16 vCPUs (AMD EPYC).", "r²SCAN+SOC single point with density of states (12 atoms, 75 k-points, 600-point k-mesh for the density of states): 89 s on 16 vCPUs (AMD EPYC).", "Together these used 1.7 vCPU-hours."]}}